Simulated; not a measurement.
{"formula": "Na4VO4", "space_group": "P-1", "property": "orbital make-up of the electronic states", "method": {"name": "r²SCAN+U (U = 1 eV on V), with Löwdin's projections of the states", "program": "our DFT code", "known_error": "In our tests on eleven compounds of Cr to Ni, VASP's U, which acts on other orbitals than our DFT code's, gave the d states 1 to 9 points more of the valence edge, in one made the lowest empty state another band's, and moved the d states' centre up by up to 0.4 eV and the anion's p down by up to 0.6 in the five where those were compared, while another choice of orbitals often changes a share by 10 to 60% of itself."}, "notes": ["Our DFT code projects the states on free atoms' orbitals, made orthogonal by Löwdin's method, and our own script averages over energy, so counts and shares are approximate.", "A shell's centre is the mean energy of the middle 80% of its filled states, over all its element's atoms, and its marks are the means around their 10% and 90% points. Its count includes its share of the bonds, so a formally empty shell has one too.", "What a shell has below the lowest energy that is counted, as in the 2s bands of N, O and F, is left out, so its count can be short.", "Energies are from the valence-band top, and states are counted down to −12 eV. A shell may have gaps between its marks, so its centre is a mean and needn't be a level. Weight in a distant band can pull a mark far out, and the centre too.", "The U lowers the filled states of the shell that it acts on and raises the empty ones, so these figures depend on its size.", "The shares of the highest filled and the lowest empty state are means over any states that are degenerate with them. Those within 0.3 eV can differ, since a flatter band nearby can outweigh that state.", "The rest of the states lies in shells that aren't named, such as most elements' outer s, or in no orbital, as between the atoms. At the lowest empty state it is so large that the named shells are a poor description. Most metals' empty p shells aren't projected on, so their neighbours' counts and shares take in part of that weight.", "The remaining notes are on the crystal's structure and ground state.", "r²SCAN+U can choose the wrong magnetic order, or give one to a crystal that really has none.", "A U can give moments to a compound with one d electron that really has none, as it does the metal SrVO₃, and VO₂, whose ions really pair."], "caution": "The crystal's structure or ground state is in some doubt; see the notes after the results.", "values": {"filled_shells": {"V 3d": {"electrons_per_atom": 3.1, "centre_eV": -4.4, "lower_mark_eV": -5.6, "upper_mark_eV": -0.1}, "O 2p": {"electrons_per_atom": 5.1, "centre_eV": -4.34, "lower_mark_eV": -5.4, "upper_mark_eV": -3.2}}, "shares_within_0.3_eV_of_the_valence_band_top_percent": {"V 3d": 62, "O 2p": 31, "the rest": 6}, "shares_within_0.3_eV_of_the_conduction_band_bottom_percent": {"V 3d": 67, "O 2p": 19, "the rest": 14}, "shares_of_the_highest_filled_state_percent": {"V 3d": 62, "O 2p": 34, "the rest": 4}, "shares_of_the_lowest_empty_state_percent": {"V 3d": 4, "O 2p": 3, "the rest": 93}}, "structure": {"cell": {"a": 5.71, "b": 5.723, "c": 8.521, "alpha": 86.15, "beta": 70.88, "gamma": 68.69}, "sites": [["Na", "2i", 0.0441, 0.2319, 0.4344], ["Na", "2i", 0.2139, 0.7612, 0.1797], ["Na", "2i", 0.226, 0.254, 0.0146], ["Na", "2i", 0.4478, 0.264, 0.6048], ["V", "2i", 0.4016, 0.7823, 0.7562], ["O", "2i", 0.1957, 0.9815, 0.642], ["O", "2i", 0.2219, 0.641, 0.9202], ["O", "2i", 0.3211, 0.4734, 0.376], ["O", "2i", 0.4365, 0.0239, 0.1995]], "relaxed_in": "r²SCAN+U (U = 1 eV on V)", "starting_structure": "a calculated one from the Materials Project"}, "ground_state": {"method": "r²SCAN+U", "program": "our DFT code", "energy_above_hull_meV_per_atom": 0, "magnetic_order": "antiferromagnetic"}, "notes_on_the_results": {"notes": ["The remaining notes are on the crystal's structure and ground state.", "The electrons with a U may settle in several states, and this is the lowest that a search found in this cell."]}, "run_times": {"this_property": ["Our DFT code, r²SCAN+U single point with density of states (36 atoms, 60 k-points, 420-point k-mesh for the density of states, spin-polarised): 7.1 min on 16 vCPUs (Intel Xeon)."]}}